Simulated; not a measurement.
{"property": "capture of carriers at a defect's level", "host": "4H-SiC", "formula": "SiC", "space_group": "P6_3mc", "defect": "C on a site of Si next to Ti on a site of Si", "symbol": "C_Si–Ti_Si", "level": "(0/-1)", "lies_on": "the quasi-cubic site of Si and the quasi-cubic site of Si", "series": ["Capture at the levels of C_Si–Ti_Si in 4H-SiC", "Capture at the (0/-1) level of C_Si in 4H-SiC, alone and with a neighbouring defect", "Capture at the (0/-1) level of Ti_Si in 4H-SiC, alone and with a neighbouring defect"], "method": "Every value is calculated by DFT, and not measured, in our plane-wave PAW DFT code. Each is under its method's name: the screened hybrid HSE06; DD-r²SCAN, which is r²SCAN with a share of 1/ε∞ = 0.151 of unscreened exact exchange; the middle-range hybrid HISS; or plain r²SCAN, whose gap is too narrow. The cell has 160 sites, on r²SCAN's lattice, with a shifted 2×2×2 k-mesh and smooth cutoffs centred on 390 eV (HSE06, DD-r²SCAN, HISS and r²SCAN). Each charge's start came from a search of many sites, shapes and spins in r²SCAN and HSE06, on an earlier build. HSE06 relaxed those starts. To find two states that a downhill path joins, one charge's structure is then given the other charge and relaxed. Each method relaxed both states at those spins, and followed each along the line through the minima, with closed shells kept unpolarised. Lower electronic states were searched for at both minima's structures, and not at the other points. The points take a looser SCF tolerance than the default, which moved a test's energy by under 0.2 meV. Where the carrier leaves its orbital on the defect, the difference of the two curves is extended as a straight line. Levels have Kumagai and Oba's correction (Phys. Rev. B 89, 195205), and count from that method's own band edges. The ions beyond the cell are added, as a second vibration that a point charge displaces, to the relaxation energies, Huang–Rhys factors, light, barriers and cross-sections. Cross-sections follow Alkauskas, Yan and Van de Walle (Phys. Rev. B 90, 075202), on each method's anharmonic curves. All take HSE06's electron–phonon coupling with the bands within 26 meV of the edge, uncorrected for the cell's charge, and a point charge's Sommerfeld factor at HSE06's harmonic mean mass. That analysis is by our own code. There is no spin–orbit coupling, dispersion term, vibrational entropy or narrowing of the gap by vibrations.", "lab_check": {"result": "This kind missed most of the marks that were set before it was compared with measurements. Only its levels passed. The figures are HSE06's, mostly for Si, Ge and GaN, and no gate oxide or silicon nitride was checked.", "levels": "Passed in HSE06 and DD-r²SCAN, and missed in the other two. 55 of 57 were found, and missed by 0.13 eV on average (10% of the gap), and by up to 0.67. DD-r²SCAN's missed by 0.13, HISS's by 0.18 and r²SCAN's by 0.28. Differences within a host missed by 0.14 eV, which is 90% of their mean size, though those over 0.2 eV had the right sign in 93% of pairs. The only three in oxides (Ga₂O₃ and ZnO) were all about 0.4 eV too shallow (34 to 71% of their depth). HSE06's gaps of GaN and AlN are 8% too narrow, and the other hybrids' 5 to 16% too wide. Oxides' gaps may be further off.", "relaxation_energies": "Missed. 20 were too large by 0.17 eV on average (53% of the measured mean), as an offset and not a factor, and the other hybrids' were larger still. In GaN about 0.07 eV of that comes from how the measured ones are defined. Changes within a host were good to 28%, and those over 0.1 eV had the right sign in 96% of pairs. Ten phonon energies were 37% too low, largely as they leave out the ions beyond the cell.", "light": "Missed. All 16 energies were too low, by 0.45 eV on average (17%; DD-r²SCAN's missed by 12% and HISS's by 11%) and by up to 1.3 in ZnO, though changes over 0.2 eV within a host all had the right sign. Ten widths in GaN were within 11% on average, but their order was unreliable.", "cross_sections": "Missed badly. 30 of 44 got a value. The 16 that release under three times their relaxation energy were off by a median factor of 10, and by up to 10⁵. The other 14 were off by a median factor of about 6,000, and by up to 10¹⁰ or more, nearly all too low, as were all 7 at attractive centres.", "barriers": "Missed. The cross-sections' own had a value for only 11, which missed by 0.02 eV on average, or as much as their size. Of the 16 classical barriers on the curves, 8 were under 0.1 eV, and the rest were 0.12 to 2.3 eV. So a high barrier or a small cross-section here doesn't show that the real capture is slow."}, "known_error": "A random sample, of 69 levels of 25 defects, was repeated in HSE06 in a cell about twice as large, at one k-point. In gaps over 2 eV the levels moved by 0.3% of the gap on average, the relaxation energies by 1.5% of their mean and the barriers by 5% of theirs. In narrower gaps those were 1.3%, 7% and 27%, the last mostly in a few cases. Cross-sections typically moved under twofold, but at worst by over 10⁵ (in Ge). By the later, fuller set of those repeats, about one in nine distances between the minima, and one in seven Huang–Rhys factors, moved by 10% or more. Searching 26 crossings in all coordinates changed their barriers by about 20% of their mean, and lowered 5 by over 0.1 eV. In a small cell, VASP's HSE06 repeated 172 sums of the two relaxation energies to 0.3% of their mean in the wider gaps, and to 0.5% in the narrower. In one more it ended in another electronic state, and was 55% higher. A barrier that rests on an extended curve is rough. Searching 61 defects again, with three times the random moves, found a lower state at 7 of their 183 stable charges (4%).", "definitions": "Q is the mass-weighted distance along the straight line from the higher charge's minimum (x = 0) to the lower's (x = 1). A charge's relaxation energy is its energy at the other's structure above its own minimum. Its phonon energy is from the cell's curvature along Q about that minimum, and its Huang–Rhys factor counts the phonons in its relaxation. A barrier on the curves is the least classical energy at which the two states meet, with the carrier at its band's edge. Tunnelling or a crossing off the line can make a real activation energy far lower, and a repulsive centre's field adds to it. Marcus's is (released − λ)²/4λ, for the mean relaxation energy λ, where the two are within twofold. A capture is inverted if it releases more than the final charge's relaxation energy. Light's energies are vertical ones, between the level and that band's edge. They're given where they lie in the gap and both charges keep the carrier on the defect, and don't show that it glows. A width is at half height, for a Gaussian. It takes one vibration along the line for all those in the cell, and so is narrower than they would give wherever soft and stiff ones both take part. A cross-section is for direct capture by many phonons alone, into one final structure, and is the coefficient over √(3kT/m), with the density-of-states mass. It leaves out capture through excited or hydrogen-like states, other vibrations, Auger capture and light, so a real one can be far larger. The carrier is taken to be in its band, though many oxides trap holes by themselves. A host's atom between the sites, with an empty site beside it, has sometimes just swung aside by about 1 Å, with its bonds whole. A small v is a vacancy.", "band_gap_eV": {"HSE06": 3.14, "DD-r²SCAN": 3.5, "HISS": 3.68, "r²SCAN": 2.61}, "level_above_valence_band_eV": {"HSE06": 2.82, "DD-r²SCAN": 2.97, "HISS": 2.92, "r²SCAN": 2.53}, "distance_between_the_minima_u½Å": {"HSE06": 0.76, "DD-r²SCAN": 0.75, "HISS": 0.75, "r²SCAN": 0.7}, "longest_move_of_an_atom_Å": {"HSE06": 0.08, "DD-r²SCAN": 0.07, "HISS": 0.08, "r²SCAN": 0.06}, "part_of_each_relaxation_energy_from_ions_beyond_the_cell_eV": 0.09, "states": [{"charge": 0, "net_spin_μB": 0, "structure_in_HSE06": "One C lies on a 4-fold site of Si, with 4 C at 1.62 to 1.67 Å. One Ti lies on a 4-fold site of Si, with 4 C at 1.98 to 2.04 Å. Those two atoms are 3.08 Å apart.", "relaxation_energy_eV": {"HSE06": 0.36, "DD-r²SCAN": 0.36, "HISS": 0.42, "r²SCAN": 0.29}, "phonon_energy_meV": {"HSE06": 64, "DD-r²SCAN": 64, "HISS": 71, "r²SCAN": 59}, "Huang_Rhys_factor": {"HSE06": 5.0, "DD-r²SCAN": 4.9, "HISS": 5.4, "r²SCAN": 4.1}}, {"charge": -1, "net_spin_μB": 1, "structure_in_HSE06": "One C lies on a 4-fold site of Si, with 4 C at 1.59 to 1.68 Å. One Ti lies on a 4-fold site of Si, with 4 C at 2.06 to 2.10 Å. Those two atoms are 3.10 Å apart.", "relaxation_energy_eV": {"HSE06": 0.34, "DD-r²SCAN": 0.34, "HISS": 0.41, "r²SCAN": 0.25}, "phonon_energy_meV": {"HSE06": 60, "DD-r²SCAN": 61, "HISS": 68, "r²SCAN": 54}, "Huang_Rhys_factor": {"HSE06": 4.9, "DD-r²SCAN": 4.8, "HISS": 5.5, "r²SCAN": 3.7}}], "electron_capture": {"reaction": "C_Si–Ti_Si(0) + e⁻ → C_Si–Ti_Si(-1)", "centre": "neutral", "energy_released_eV": {"HSE06": 0.32, "DD-r²SCAN": 0.53, "HISS": 0.76, "r²SCAN": 0.07}, "barrier_on_the_curves_eV": {"HSE06": 0.0, "DD-r²SCAN": 0.03, "HISS": 0.08, "r²SCAN": 0.03}, "Marcus's_barrier_eV": {"HSE06": 0.0, "DD-r²SCAN": 0.02, "HISS": 0.07, "r²SCAN": 0.04}, "emitted_light_eV": {"DD-r²SCAN": 0.19, "HISS": 0.35}, "absorbed_light_that_frees_the_carrier_eV": {"HSE06": 0.68, "DD-r²SCAN": 0.89, "HISS": 1.18, "r²SCAN": 0.36}, "direct_multiphonon_cross_section_at_300_K_cm²": {"HSE06": 2.7e-16, "DD-r²SCAN": 1.8e-16, "HISS": 7.9e-17, "r²SCAN": 7.8e-17}, "its_range_among_the_hybrids_in_decades": 0.5, "in_HSE06": {"coupling_eV_per_u½Å": 0.015, "coupling_taken_at": "C_Si–Ti_Si(-1)", "Sommerfeld_factor_at_300_K": 1.0, "coefficient_at_300_K_cm³_per_s": 5.3e-09, "cross_section_cm²": {"150 K": 3.9e-16, "450 K": 2e-16}, "its_activation_energy_near_300_K_eV": -0.02}}, "hole_capture": {"reaction": "C_Si–Ti_Si(-1) + h⁺ → C_Si–Ti_Si(0)", "centre": "attractive", "energy_released_eV": {"HSE06": 2.82, "DD-r²SCAN": 2.97, "HISS": 2.92, "r²SCAN": 2.53}, "barrier_on_the_curves_eV": {"HSE06": "over 2.5", "DD-r²SCAN": "over 2.5", "HISS": "over 2.5", "r²SCAN": "over 2.5"}, "Marcus's_barrier_eV": {"HSE06": "over 2.5", "DD-r²SCAN": "over 2.5", "HISS": "over 2.5", "r²SCAN": "over 2.5"}, "emitted_light_eV": {"HSE06": 2.46, "DD-r²SCAN": 2.61, "HISS": 2.5, "r²SCAN": 2.25}, "its_width_at_0_K_eV": {"HSE06": 0.39, "DD-r²SCAN": 0.39, "HISS": 0.43, "r²SCAN": 0.36}, "absorbed_light_that_frees_the_carrier_eV": {"DD-r²SCAN": 3.31, "HISS": 3.33}, "doubts_on_the_cross_section": "In HSE06 the capture releases over three times its relaxation energy, where one vibration gives far too little, and other routes usually take over. An attractive centre often captures much faster through its hydrogen-like states.", "direct_multiphonon_cross_section_at_300_K_cm²": {"HSE06": "under 1e-24", "DD-r²SCAN": "under 1e-24", "HISS": "under 1e-24", "r²SCAN": "under 1e-24"}, "in_HSE06": {"coupling_eV_per_u½Å": 0.015, "coupling_taken_at": "C_Si–Ti_Si(0)", "Sommerfeld_factor_at_300_K": 13.0}}, "agreement_between_methods": {"the_level_lies": {"in the gap's upper half": "HSE06, DD-r²SCAN, HISS and r²SCAN"}, "the_lower_barrier_on_the_curves_is": {"the electron's": "HSE06, DD-r²SCAN, HISS and r²SCAN"}, "the_electron's_capture_is": {"not inverted": "HSE06 and r²SCAN", "inverted": "DD-r²SCAN and HISS"}, "the_hole's_capture_is": {"inverted": "HSE06, DD-r²SCAN, HISS and r²SCAN"}, "range_of_λ_among_the_hybrids_as_percent_of_its_mean": 19}, "atoms_in_HSE06": {"orbital_that_takes_the_carrier": "By Löwdin's projections at x = 0.5 and one k-point, which can make like atoms differ, it has 78% on Ti1 (mostly d), and 2% on the half of the atoms that is furthest from the defect.", "bonds_and_near_distances_that_change_most_Å_from_0_to_-1": ["C8–Ti1 2.016 → 2.096", "C6–Ti1 1.985 → 2.056", "C7–Ti1 2.014 → 2.055", "Si2–C6 1.872 → 1.833", "Si1–C2 1.925 → 1.893", "C7–Si3 1.863 → 1.831"], "columns": "atom | place at x = 0, in Å from the defect's middle | move to x = 1, in Å | moments at x = 0 and 1, in μB | Bader charges likewise", "nearest_atoms": ["C1 | -1.54 0.00 0.04 | -0.02 0.01 0.00 | 0.00 0.02 | 0.10 0.09", "Ti1 | 1.54 0.00 -0.04 | 0.00 0.03 -0.06 | 0.00 0.74 | 1.88 1.69", "C2 | -0.26 0.81 -0.54 | -0.06 0.01 -0.01 | 0.00 0.01 | -1.86 -1.93", "C3 | -2.89 0.78 -0.51 | -0.02 0.00 0.00 | 0.00 0.00 | -2.09 -2.11", "C4 | -1.51 -0.01 1.71 | -0.01 0.00 0.00 | 0.00 0.00 | -2.11 -2.12", "C5 | -1.51 -1.58 -0.52 | 0.00 0.00 0.00 | 0.00 0.00 | -2.10 -2.11", "C6 | 1.59 -1.90 -0.61 | 0.00 -0.05 -0.04 | 0.00 0.02 | -2.62 -2.73", "C7 | 3.22 0.93 -0.62 | 0.07 0.02 -0.01 | 0.00 0.01 | -2.65 -2.74", "C8 | 1.59 -0.01 1.98 | 0.00 0.02 0.03 | 0.00 0.01 | -2.63 -2.72", "Si1 | -0.02 0.87 -2.45 | 0.00 0.00 0.03 | 0.00 0.02 | 2.82 2.81", "Si2 | 1.59 -1.81 -2.48 | 0.00 -0.02 0.01 | 0.00 0.01 | 2.86 2.86", "Si3 | 4.69 -0.01 0.04 | 0.01 0.00 0.00 | 0.00 0.01 | 2.87 2.87"]}, "curves_in_HSE06": {"columns": "x | Q in u½Å | the cell's energy in eV above its own minimum, of C_Si–Ti_Si(0) | of C_Si–Ti_Si(-1). Brackets mark a point that the curve leaves out, as one charge's electrons are changing their state there or before it, and a dash one that wasn't obtained.", "points": ["-2.91 | -2.21 | 2.612 | –", "-2.16 | -1.65 | 1.410 | –", "-1.44 | -1.10 | 0.610 | (1.301)", "-0.71 | -0.54 | 0.145 | 0.708", "0.00 | 0.00 | 0.000 | 0.247", "0.25 | 0.19 | 0.017 | 0.139", "0.50 | 0.38 | 0.069 | 0.062", "0.75 | 0.57 | 0.153 | 0.016", "1.00 | 0.76 | 0.270 | 0.000", "1.75 | 1.33 | 0.809 | 0.140", "2.56 | 1.95 | 1.684 | 0.597", "3.40 | 2.58 | 2.888 | 1.396", "4.28 | 3.26 | 4.478 | 2.594"]}, "host_crystal": {"primitive_cell_Å": ["3.0779 0.0000 0.0000", "-1.5390 2.6655 0.0000", "0.0000 0.0000 10.0772"], "supercell_matrix": [[0, 4, 0], [2, -1, -1], [-5, -2, 0]], "nearest_image_Å": 12.3, "means_over_directions_in_r²SCAN": {"optical_permittivity": 6.64, "static_permittivity": 10.0, "mean_longitudinal_optical_phonon_meV": 121}, "masses_of_one_band_and_valley_in_HSE06": {"electron": {"density_of_states": 0.35, "harmonic_mean": 0.34}, "hole": {"density_of_states": 1.6, "harmonic_mean": 0.68}}}, "run_times": ["HSE06 relaxation and search for lower electronic states in our DFT code, 3 runs (160 atoms): 21 to 38 s each on one H100.", "HSE06 in our DFT code: both charges' relaxations, the points of both curves, and the searches for lower electronic states (160 atoms): 189 s on one H100.", "HSE06 relaxation of the perfect supercell, and band edges in the primitive cell, in our DFT code (160 atoms): 12 s on one H200.", "HSE06 electron–phonon couplings with the band edges in our DFT code (160 atoms): 128 s on one H100.", "DD-r²SCAN in our DFT code: both charges' relaxations, the points of both curves, and the searches for lower electronic states (160 atoms): 243 s on one H100.", "DD-r²SCAN relaxation of the perfect supercell, and band edges in the primitive cell, in our DFT code (160 atoms): 15 s on one H100.", "HISS in our DFT code: both charges' relaxations, the points of both curves, and the searches for lower electronic states (160 atoms): 286 s on one H100.", "HISS relaxation of the perfect supercell, and band edges in the primitive cell, in our DFT code (160 atoms): 33 s on one H200.", "r²SCAN in our DFT code: both charges' relaxations, the points of both curves, and the searches for lower electronic states (160 atoms): 905 s on 32 vCPUs (AMD EPYC 9755).", "r²SCAN relaxation of the perfect supercell, and band edges in the primitive cell, in our DFT code (160 atoms): 17 s on 32 vCPUs (AMD EPYC)."]}